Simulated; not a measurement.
{"formula": "CsHgNbCl6", "space_group": "P312", "property": "spin–orbit splittings at the band edges", "method": {"name": "r²SCAN with spin–orbit coupling", "program": "dft", "known_error": "In our tests on 11 semiconductors with no atom heavier than tellurium, r²SCAN's split-off energies were typically 5% under the measured ones (in Carrier and Wei, arXiv:cond-mat/0403409), while its gaps are usually too narrow, and its spin splittings have had only one test against measurement (Sakano et al., arXiv:1205.3005)."}, "notes": ["The bands, and so the gap, were made self-consistent with spin–orbit coupling, with no atom moved.", "Coordinates of k are in the reciprocal axes of the conventional cell.", "The remaining notes are on the crystal's structure and ground state.", "The gap of a halide in r²SCAN+rVV10 is typically 25 to 35% too narrow, by our tests."], "structure": {"cell": {"a": 7.849, "c": 5.963}, "sites": [["Cs", "1a", 0, 0, 0], ["Hg", "1d", "1/3", "2/3", 0.5], ["Nb", "1f", "2/3", "1/3", 0.5], ["Cl", "6l", 0.4198, 0.0849, 0.7276]], "relaxed_in": "r²SCAN+rVV10", "starting_structure": "a calculated one from the Alexandria database"}, "values": {"r²SCAN_gap_without_the_coupling_eV": 1.27, "r²SCAN_gap_with_the_coupling_eV": 1.24, "valence_top_at": "H", "conduction_bottom_at": "near k = (0, 0, 0.42)", "valence_spin_splitting_meV": 4, "conduction_spin_splitting_meV": 29, "conduction_spin_splitting_coefficient_α_eV_Å": 0.17}, "ground_state": {"method": "r²SCAN+rVV10", "program": "dft", "energy_above_hull_meV_per_atom": 124, "magnetic_order": "none"}, "notes_on_the_results": {"notes": ["Without the coupling, neither edge is a threefold level that lies clear of the other bands, so no split-off energy is given.", "Spins at the valence edge: the band's two branches lie 4.1 meV apart. The edge is a valley away from the k-points at which time reversal makes them meet, so it has no linear coefficient.", "Spins at the conduction edge: the band's two branches lie 29 meV apart. The edge lies 0.088 Å⁻¹ from A, where time reversal makes them meet, and 5.3 meV lower than the band there. Near A they part by 2αk, with a linear coefficient α of 0.17 eV Å along [0 0 1] and next to nothing across it. The spins keep mostly to one axis, along [0 0 1]. Their component along it makes up 100% of their squared length, with each direction of k weighted by its splitting squared. Rashba's pattern makes up 0% of the spins' squared length, with the same weights."]}, "run_times": {"this_property": ["r²SCAN single point, 2 runs (9 atoms): 8 s (36 k-points) and 16 s (175 k-points) on 4 vCPUs (Intel Xeon).", "r²SCAN single point with band energies, 3 runs (9 atoms, 36 k-points): from 7 s (bands at 7 k-points) to 24 s (bands at 46 k-points) on 4 vCPUs (Intel Xeon), summing to 53 s.", "r²SCAN+SOC single point with band energies (9 atoms, 36 k-points, with a search for the band edges over many further k-points): 62 s on 16 vCPUs (Intel Xeon).", "Together these used 22 vCPU-minutes."]}}